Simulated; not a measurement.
{"series": "A free film of rhombohedral (R3) HfO2 with (111) faces, 5 layers of cations thick, at its crystal's own lattice, with both faces ended alike", "what_changes": "the ending", "about": "These values are gathered from the members' own records, and the series may have further members that aren't given here. A pair of members is compared in the methods that have both. The methods disagree on it if two put it in opposite orders, each by more than any stated margin, and it's otherwise too close to tell if one is within that margin. Signs are counted likewise. A percentage is null where the mean size is within the margin. Agreement between methods doesn't show that they're right.", "quantities": [{"quantity": "the film's gap, in eV", "methods_and_checks": [{"for": ["bare"], "about": "Single points, in VASP unless another code is named, on r²SCAN+rVV10 structures that the learned potential PET-MAD searched, at 0 K with static nuclei. One-shot HSE06 is HSE06's energy and levels on r²SCAN+rVV10's orbitals, without self-consistency. The crystals' ionisation energies in HSE06, one-shot or self-consistent, against 9 from photoemission on oxides and GaN: 7% off on average (our mark is 10%), and 3 are too large in size; the changes between them are 71% off (mark 50%), and 24 of 27 go the right way. This missed our marks. A search with twice the effort, from another seed, found a lower form, by over 0.02 J/m², in 0 of 40 bare films that keep their phase. The largest gain was 0.00 J/m², or 0% of their mean surface energy. The records give the forms so found, but a film with no such start may have missed as much. One-shot gaps are wider than self-consistent ones by 10% in TiO2, 32% in CeO2, and within 5% of them in our other compounds that had both."}, {"for": ["2 × (H2O taken up) on each face", "4 × (H2O taken up) on each face", "1 × (HF taken up) on each face", "2 × (O replaced by NH) on each face"], "about": "Single points, in VASP unless another code is named, on r²SCAN+rVV10 structures that the learned potential PET-MAD searched, at 0 K with static nuclei. One-shot HSE06 is HSE06's energy and levels on r²SCAN+rVV10's orbitals, without self-consistency. The crystals' ionisation energies in HSE06, one-shot or self-consistent, against 9 from photoemission on oxides and GaN: 7% off on average (our mark is 10%), and 3 are too large in size; the changes between them are 71% off (mark 50%), and 24 of 27 go the right way. This missed our marks. A search with twice the effort, from another seed, found a lower form, by over 0.02 J/m², in 3 of 34 films with an ending or moved ions that keep their phase. The largest gain was 0.09 J/m², or 8% of their mean surface energy. The records give the forms so found, but a film with no such start may have missed as much. With hydrogen on the faces, the levels depend on which of several nearly tied arrangements is lowest. In 33 of our first 94 watered films with several forms, those within 0.1 eV of each other differed by over 0.5 eV in the vacuum's step, and by up to 1.9 eV, or 30% of an ionisation energy. One-shot gaps are wider than self-consistent ones by 10% in TiO2, 32% in CeO2, and within 5% of them in our other compounds that had both."}, {"for": ["2 × (O replaced by 2 F) on each face"], "about": "Single points, in VASP unless another code is named, on r²SCAN+rVV10 structures that the learned potential PET-MAD searched, at 0 K with static nuclei. One-shot HSE06 is HSE06's energy and levels on r²SCAN+rVV10's orbitals, without self-consistency. The crystals' ionisation energies in HSE06, one-shot or self-consistent, against 9 from photoemission on oxides and GaN: 7% off on average (our mark is 10%), and 3 are too large in size; the changes between them are 71% off (mark 50%), and 24 of 27 go the right way. This missed our marks. A search with twice the effort, from another seed, found a lower form, by over 0.02 J/m², in 3 of 34 films with an ending or moved ions that keep their phase. The largest gain was 0.09 J/m², or 8% of their mean surface energy. The records give the forms so found, but a film with no such start may have missed as much. One-shot gaps are wider than self-consistent ones by 10% in TiO2, 32% in CeO2, and within 5% of them in our other compounds that had both."}], "members": [{"member": "bare", "note": "It has left its phase, as it was cut, and its middle fits the polar orthorhombic (Pca2₁) crystal.", "r²SCAN+rVV10": 2.89, "one-shot HSE06": 4.06}, {"member": "2 × (H2O taken up) on each face", "note": "It has left its phase, as it was cut.", "r²SCAN+rVV10": 5.03, "one-shot HSE06": 6.33}, {"member": "4 × (H2O taken up) on each face", "note": "It has left its phase, as it was cut. Some of its molecules are on no cation, and its levels depend on how those are turned, so they aren't compared."}, {"member": "1 × (HF taken up) on each face", "note": "It has left its phase, as it was cut, and its middle fits the tetragonal (P4₂/nmc) crystal.", "r²SCAN+rVV10": 5.03, "one-shot HSE06": 6.25}, {"member": "2 × (O replaced by 2 F) on each face", "note": "It has left its phase, as it was cut.", "r²SCAN+rVV10": 5.43, "one-shot HSE06": 6.7}, {"member": "2 × (O replaced by NH) on each face", "note": "It has left its phase, as it was cut, and its middle fits the polar orthorhombic (Pca2₁) crystal.", "r²SCAN+rVV10": 3.23, "one-shot HSE06": 4.25}], "agreement": {"margin": 0.05, "one-shot HSE06 against r²SCAN+rVV10": {"on_each_member's_sign": {"agree": 5, "disagree": 0}, "on_each_pair's_order": {"agree": 9, "disagree": 0, "too_close_to_tell": 1}, "mean_difference": 1.2, "mean_absolute_difference_as_percent_of_the_mean_size": 27.7, "mean_absolute_difference_in_changes_between_members_as_percent_of_their_mean_size": 9.6}}}, {"quantity": "the vacuum's level beside the polarisation's negative face, over that beside its positive one, in eV", "methods_and_checks": [{"for": ["bare"], "about": "Single points, in VASP unless another code is named, on r²SCAN+rVV10 structures that the learned potential PET-MAD searched, at 0 K with static nuclei. One-shot HSE06 is HSE06's energy and levels on r²SCAN+rVV10's orbitals, without self-consistency. It hasn't been checked against measurements. A search with twice the effort, from another seed, found a lower form, by over 0.02 J/m², in 0 of 40 bare films that keep their phase. The largest gain was 0.00 J/m², or 0% of their mean surface energy. The records give the forms so found, but a film with no such start may have missed as much."}, {"for": ["2 × (H2O taken up) on each face", "1 × (HF taken up) on each face", "2 × (O replaced by NH) on each face"], "about": "Single points, in VASP unless another code is named, on r²SCAN+rVV10 structures that the learned potential PET-MAD searched, at 0 K with static nuclei. One-shot HSE06 is HSE06's energy and levels on r²SCAN+rVV10's orbitals, without self-consistency. It hasn't been checked against measurements. A search with twice the effort, from another seed, found a lower form, by over 0.02 J/m², in 3 of 34 films with an ending or moved ions that keep their phase. The largest gain was 0.09 J/m², or 8% of their mean surface energy. The records give the forms so found, but a film with no such start may have missed as much. With hydrogen on the faces, the levels depend on which of several nearly tied arrangements is lowest. In 33 of our first 94 watered films with several forms, those within 0.1 eV of each other differed by over 0.5 eV in the vacuum's step, and by up to 1.9 eV, or 30% of an ionisation energy."}, {"for": ["2 × (O replaced by 2 F) on each face"], "about": "Single points, in VASP unless another code is named, on r²SCAN+rVV10 structures that the learned potential PET-MAD searched, at 0 K with static nuclei. One-shot HSE06 is HSE06's energy and levels on r²SCAN+rVV10's orbitals, without self-consistency. It hasn't been checked against measurements. A search with twice the effort, from another seed, found a lower form, by over 0.02 J/m², in 3 of 34 films with an ending or moved ions that keep their phase. The largest gain was 0.09 J/m², or 8% of their mean surface energy. The records give the forms so found, but a film with no such start may have missed as much."}], "members": [{"member": "bare", "note": "It has left its phase, as it was cut, and its middle fits the polar orthorhombic (Pca2₁) crystal.", "r²SCAN+rVV10": 2.26, "r²SCAN": 2.27, "PBEsol": 2.05, "LDA": 2.05}, {"member": "2 × (H2O taken up) on each face", "note": "It has left its phase, as it was cut.", "r²SCAN+rVV10": 0.0, "r²SCAN": 0.0, "PBEsol": 0.0, "LDA": 0.0}, {"member": "1 × (HF taken up) on each face", "note": "It has left its phase, as it was cut, and its middle fits the tetragonal (P4₂/nmc) crystal.", "r²SCAN+rVV10": 0.0, "r²SCAN": 0.0, "PBEsol": 0.0, "LDA": 0.0}, {"member": "2 × (O replaced by 2 F) on each face", "note": "It has left its phase, as it was cut.", "r²SCAN+rVV10": 0.0, "r²SCAN": 0.0, "PBEsol": 0.0, "LDA": 0.0}, {"member": "2 × (O replaced by NH) on each face", "note": "It has left its phase, as it was cut, and its middle fits the polar orthorhombic (Pca2₁) crystal.", "r²SCAN+rVV10": 1.58, "r²SCAN": 1.59, "PBEsol": 1.45, "LDA": 1.48}], "agreement": {"margin": 0.05, "all methods": {"on_each_member's_sign": {"agree": 2, "disagree": 0, "too_close_to_tell": 3}, "on_each_pair's_order": {"agree": 7, "disagree": 0, "too_close_to_tell": 3}}, "r²SCAN against r²SCAN+rVV10": {"on_each_member's_sign": {"agree": 2, "disagree": 0, "too_close_to_tell": 3}, "on_each_pair's_order": {"agree": 7, "disagree": 0, "too_close_to_tell": 3}, "mean_difference": 0.004, "mean_absolute_difference_as_percent_of_the_mean_size": 0.5, "mean_absolute_difference_in_changes_between_members_as_percent_of_their_mean_size": 0.5}, "PBEsol against r²SCAN+rVV10": {"on_each_member's_sign": {"agree": 2, "disagree": 0, "too_close_to_tell": 3}, "on_each_pair's_order": {"agree": 7, "disagree": 0, "too_close_to_tell": 3}, "mean_difference": -0.068, "mean_absolute_difference_as_percent_of_the_mean_size": 8.9, "mean_absolute_difference_in_changes_between_members_as_percent_of_their_mean_size": 9.0}, "LDA against r²SCAN+rVV10": {"on_each_member's_sign": {"agree": 2, "disagree": 0, "too_close_to_tell": 3}, "on_each_pair's_order": {"agree": 7, "disagree": 0, "too_close_to_tell": 3}, "mean_difference": -0.062, "mean_absolute_difference_as_percent_of_the_mean_size": 8.1, "mean_absolute_difference_in_changes_between_members_as_percent_of_their_mean_size": 8.5}}}, {"quantity": "the film's energy over the compound's usual crystal, against free H2O at 0 K, in meV per cation", "methods_and_checks": ["Single points, in VASP unless another code is named, on r²SCAN+rVV10 structures that the learned potential PET-MAD searched, at 0 K with static nuclei. One-shot HSE06 is HSE06's energy and levels on r²SCAN+rVV10's orbitals, without self-consistency. r²SCAN+rVV10's adsorption energies of water, with no vibrations, against 10 heats measured on oxides' powders: 39% off on average (our mark is 25%), and 10 are too large in size; the changes between them are 59% off (mark 50%), and 26 of 33 go the right way. This missed our marks. r²SCAN+rVV10's adsorption energies of water and ammonia, with no vibrations, against 6 from thermal desorption off single faces of TiO2 and MgO: 24% off on average (our mark is 25%), and 5 are too large in size; the changes between them are 40% off (mark 50%), and 6 of 6 go the right way. This met our marks. r²SCAN+rVV10's surface energies with water, against 7 measured on powders: 62% off on average (our mark is 25%), and 0 are too large in size; the changes between them are 92% off (mark 50%), and 13 of 17 go the right way. This missed our marks. A search with twice the effort, from another seed, found a lower form, by over 0.02 J/m², in 3 of 34 films with an ending or moved ions that keep their phase. The largest gain was 0.09 J/m², or 8% of their mean surface energy. The records give the forms so found, but a film with no such start may have missed as much."], "members": [{"member": "2 × (H2O taken up) on each face", "note": "It has left its phase, as it was cut.", "r²SCAN+rVV10": 237.5, "r²SCAN": 200.3, "PBEsol": 187.5, "LDA": 175.2, "one-shot HSE06": 193.1}, {"member": "4 × (H2O taken up) on each face", "note": "It has left its phase, as it was cut. Some of its molecules are on no cation, and its levels depend on how those are turned, so they aren't compared.", "r²SCAN+rVV10": 32.9, "r²SCAN": 24.3, "PBEsol": 9.2, "LDA": -76.4, "one-shot HSE06": 49.9}], "agreement": {"margin": 3.0, "all methods": {"on_each_member's_sign": {"agree": 1, "disagree": 1}, "on_each_pair's_order": {"agree": 1, "disagree": 0}}, "r²SCAN against r²SCAN+rVV10": {"on_each_member's_sign": {"agree": 2, "disagree": 0}, "on_each_pair's_order": {"agree": 1, "disagree": 0}, "mean_difference": -22.9, "mean_absolute_difference_as_percent_of_the_mean_size": 16.9, "mean_absolute_difference_in_changes_between_members_as_percent_of_their_mean_size": 14.0}, "PBEsol against r²SCAN+rVV10": {"on_each_member's_sign": {"agree": 2, "disagree": 0}, "on_each_pair's_order": {"agree": 1, "disagree": 0}, "mean_difference": -36.9, "mean_absolute_difference_as_percent_of_the_mean_size": 27.3, "mean_absolute_difference_in_changes_between_members_as_percent_of_their_mean_size": 12.9}, "LDA against r²SCAN+rVV10": {"on_each_member's_sign": {"agree": 1, "disagree": 1}, "on_each_pair's_order": {"agree": 1, "disagree": 0}, "mean_difference": -85.8, "mean_absolute_difference_as_percent_of_the_mean_size": 63.5, "mean_absolute_difference_in_changes_between_members_as_percent_of_their_mean_size": 23.0}, "one-shot HSE06 against r²SCAN+rVV10": {"on_each_member's_sign": {"agree": 2, "disagree": 0}, "on_each_pair's_order": {"agree": 1, "disagree": 0}, "mean_difference": -13.7, "mean_absolute_difference_as_percent_of_the_mean_size": 22.7, "mean_absolute_difference_in_changes_between_members_as_percent_of_their_mean_size": 30.0}}}]}